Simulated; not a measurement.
{"formula": "Ga2Te5", "space_group": "I4/m", "property": "lattice thermal conductivity", "of": {"temperature_K": 600}, "method": {"name": "the phonons' Boltzmann equation with three-phonon, four-phonon and isotope scattering, and wave-like tunnelling between branches, on forces from r²SCAN+rVV10", "program": "The DFT code, phono3py 4.13 and FourPhonon 1.3, with our own scripts for the force constants", "known_error": "In our test of r²SCAN near 300 K on 44 crystals that are bonded in three dimensions, it lay typically 13% above single crystals' measured values and 50% above polycrystals', and one in ten was off by a factor of 2."}, "notes": ["The conductivity is a mean over directions, for the perfect lattice as it is at 0 K, whether or not that survives to this temperature.", "The force constants were fitted to the forces in 148 randomly displaced supercells, with Born charges found by perturbation theory with r²SCAN.", "The strongest bonds set the cubic forces' share, which says little of a loosely held atom.", "The carriers' medians are weighted by the heat that each mode carries, and that of the free path needn't be the product of the other two. These medians follow whichever modes still carry the heat, so more scattering can raise them.", "Branches are counted from the lowest at each wavevector.", "The phonons' mesh has 1,782 wavevectors, and a listed mode's share of the heat is that of all its equivalent wavevectors together. The modes nearest Γ also stand for the longer waves that the mesh misses, so their shares, and those of the lowest frequencies, depend on the mesh.", "Tunnelling between branches is in the conductivity, and is left out of the shares of the heat and of the medians. Tunnelling isn't calculated again for any figure in grains, with one isotope or without four-phonon scattering.", "The grains' walls are taken to scatter every phonon.", "Wavevectors q are in the reciprocal axes of the conventional cell.", "The values leave out spin–orbit coupling.", "The remaining notes are on the crystal's structure and ground state.", "Without spin–orbit coupling, a narrow gap in r²SCAN+rVV10 of a compound of Sb, Te, Hg or Tl can be too wide as well as too narrow."], "caution": "The crystal's structure or ground state is in some doubt; see the notes after the results.", "structure": {"cell": {"a": 8.011, "c": 6.86}, "sites": [["Ga", "4d", 0, 0.5, 0.25], ["Te", "2a", 0, 0, 0], ["Te", "8h", 0.1851, 0.33, 0]], "relaxed_in": "r²SCAN+rVV10", "starting_structure": "a calculated one from the Materials Project"}, "values": {"conductivity_W_per_m_K": 1.5, "conductivity_by_axis_W_per_m_K": {"a": 1.2, "b": 1.2, "c": 2.0}, "isotopically_pure_conductivity_W_per_m_K": 1.5, "conductivity_in_100_nm_grains_W_per_m_K": 1.1, "lattice_thermal_diffusivity_mm2_per_s": 1.2, "isochoric_heat_capacity_MJ_per_m3_K": 1.31, "heat_carriers": {"median_free_path_nm": 27, "median_speed_km_per_s": 1.6, "median_lifetime_ps": 16, "percent_of_heat_capacity_that_carries_half_the_heat": 1.0}, "frequency_below_which_heat_is_carried_cm-1": {"50%": 30, "90%": 74}, "percent_of_heat_by_frequency_cm-1": {"0 to 10": 7, "10 to 20": 24, "20 to 30": 19, "30 to 40": 19, "40 to 50": 10, "50 to 60": 4, "60 to 70": 6, "70 to 80": 4, "80 to 90": 2, "90 to 100": 1, "over 100": 5}, "percent_of_heat_by_branch": {"1": 26, "2": 25, "3": 29, "4": 2, "5": 3, "6": 2, "7 to 21": 13}, "modes_that_carry_the_most_heat": [{"branch": 3, "at": "q = (1/9, 0, 1/11)", "equivalent_wavevectors": 8, "frequency_cm-1": 19, "speed_km_per_s": 3.0, "lifetime_ps": 38, "percent_of_heat": 3.2}, {"branch": 2, "at": "q = (1/9, 0, 0)", "equivalent_wavevectors": 4, "frequency_cm-1": 8, "speed_km_per_s": 1.8, "lifetime_ps": 160, "percent_of_heat": 2.9}, {"branch": 3, "at": "q = (0, 0, 1/11)", "equivalent_wavevectors": 2, "frequency_cm-1": 15, "speed_km_per_s": 3.4, "lifetime_ps": 92, "percent_of_heat": 2.8}, {"branch": 3, "at": "q = (1/9, 0, 0)", "equivalent_wavevectors": 4, "frequency_cm-1": 13, "speed_km_per_s": 2.9, "lifetime_ps": 56, "percent_of_heat": 2.5}, {"branch": 1, "at": "q = (1/9, 0, 0)", "equivalent_wavevectors": 4, "frequency_cm-1": 8, "speed_km_per_s": 2.0, "lifetime_ps": 110, "percent_of_heat": 2.3}, {"branch": 1, "at": "q = (1/9, 0, 1/11)", "equivalent_wavevectors": 8, "frequency_cm-1": 11, "speed_km_per_s": 1.7, "lifetime_ps": 79, "percent_of_heat": 2.1}, {"branch": 2, "at": "q = (1/9, 0, 1/11)", "equivalent_wavevectors": 8, "frequency_cm-1": 13, "speed_km_per_s": 2.0, "lifetime_ps": 56, "percent_of_heat": 2.0}, {"branch": 3, "at": "q = (1/9, 1/9, 1/11)", "equivalent_wavevectors": 8, "frequency_cm-1": 22, "speed_km_per_s": 2.8, "lifetime_ps": 28, "percent_of_heat": 1.7}], "heat_capacity_weighted_anharmonic_linewidth_percent_of_frequency": 3.0, "that_linewidth_without_four_phonon_scattering_percent": 1.7, "cubic_forces_at_classical_thermal_displacements_percent_of_harmonic": 26, "four_phonon_percent_of_heat_carrying_phonons_scattering": 13, "tunnelling_percent_of_conductivity": 5}, "ground_state": {"method": "r²SCAN+rVV10", "program": "dft", "energy_above_hull_meV_per_atom": 0, "magnetic_order": "none"}, "notes_on_the_results": {"notes": ["The conductivity would be 16% higher without four-phonon scattering, and unchanged in the relaxation-time approximation.", "Our own correction for the longest sound waves, which phono3py's mesh samples poorly, gives 10% of the conductivity.", "A separate calculation of its harmonic spectrum, by frozen waves, found no imaginary mode at its own wavevectors.", "The remaining notes are on the crystal's structure and ground state.", "Only estimates put some other structures of this formula higher, so one may still be lower. They rest on stored DFT results in the DFT code's r²SCAN, shifted by a fit to the scale of the DFT code's r²SCAN+rVV10. Only the shift depends on structures that a learned potential relaxed."]}, "run_times": {"this_property": ["Drawing of randomly displaced supercells: 1 s on 4 vCPUs (Intel Xeon).", "r²SCAN+rVV10 single point, 110 runs: from 14 s (28 atoms, 2×2×2 k-mesh) to 94 s (35 atoms, 6 k-points) on 16 vCPUs, summing to 51 min.", "r²SCAN+rVV10 single point, 42 runs: from 33 s (21 atoms, 9 k-points) to 91 s (28 atoms, 6 k-points) on 4 vCPUs, summing to 35 min.", "r²SCAN DFPT permittivity and Born charges with their ground state (7 atoms, 96 k-points, 384-point k-mesh for the field's response in a reduced basis): 1.9 min on 16 vCPUs (AMD EPYC).", "phono3py and FourPhonon, phonon Boltzmann transport with three-phonon scattering and randomly sampled four-phonon processes, after a fit of force constants to given forces (7 atoms, 1,782 three-phonon q-points): 6.4 min on 16 vCPUs (AMD EPYC).", "Together these used 18 vCPU-hours."]}}